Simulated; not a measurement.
{"formula": "ZrAuIn", "space_group": "F-43m", "property": "large polarons", "method": {"name": "r²SCAN, by Fröhlich's model and Feynman's solution of it, from the band masses, the Born charges and the vibrations at Γ", "program": "dft", "known_error": "In our tests on six simple semiconductors and halides, the electrons' coupling lay within 20% of the value that follows from measurements in five (listed by Devreese, arXiv:cond-mat/0004497) and was half of it in CuCl (whose measured phonon we took from memory), and holes, edges of d or f bands and compounds of Pb, Bi or Po weren't tested."}, "notes": ["Spin–orbit coupling is left out. Where an edge is made of the levels of Au or In, other than s levels, it can change that carrier's mass severalfold, and the other values change with the mass.", "Masses are in electron masses, at the polar phonons' energy from each band edge, and α is the Fröhlich coupling. The model leaves out short-range forces, which can trap a carrier whatever its α.", "The remaining notes are on the crystal's structure and ground state.", "In an intermetallic compound, boride, carbide or silicide of a transition metal, the gap in r²SCAN can be too wide as well as too narrow.", "With spin–orbit coupling a gap in r²SCAN is usually too narrow, so it needn't be nearer the real one than the gap without."], "caution": "Some of these results are doubtful; see the notes after them.", "values": {"electron_frohlich_coupling": 0.098, "electron_polaron_binding_meV": 2.2, "electron_polaron_mass_m_e": 0.39, "hole_frohlich_coupling": 0.186, "hole_polaron_binding_meV": 4.2, "hole_polaron_mass_m_e": 1.1, "mean_longitudinal_polar_phonon_meV": 23}, "structure": {"cell": {"a": 6.467}, "sites": [["Zr", "4a", 0, 0, 0], ["Au", "4c", 0.25, 0.25, 0.25], ["In", "4b", 0.5, 0.5, 0.5]], "relaxed_in": "r²SCAN", "starting_structure": "a calculated one from the Materials Project"}, "ground_state": {"method": "r²SCAN", "program": "dft", "energy_above_hull_meV_per_atom": 0, "magnetic_order": "none"}, "notes_on_the_results": {"notes": ["ε∞ is 20.70 and ε₀ is 23.6, and 1/ε∞ − 1/ε₀, as a mean over directions, is 0.00599. The longitudinal polar modes that screen most lie at about 23 meV.", "Electrons, at X: the conductivity mass is 0.39, and α uses ⟨√m⟩² = 0.44. Summed over the polar modes, α is 0.10, and with a mean phonon of 23 meV the length √(ħ/2mω) is 19.5 Å. The polaron is bound by 2.2 meV, and its mass is 0.39. With the band's anisotropy, the coupling adds to the polaron's mass, to first order, as α = 0.12 would in a round band. By direction and band, the masses run from about 0.27 to 1.9 or more, so one mass stands for them only roughly.", "Holes, at Γ: the conductivity mass is 1.1, and α uses ⟨√m⟩² = 1.6, over 3 bands. Summed over the polar modes, α is 0.19, and with a mean phonon of 23 meV the length √(ħ/2mω) is 10.3 Å. The polaron is bound by 4.2 meV, and its mass is 1.1. By direction and band, the masses run from about 0.22 to 11 or more, so one mass stands for them only roughly.", "Each band within 0.12 eV of an edge is calculated out to 0.4 Å⁻¹ from it, and interpolated smoothly between the calculated directions. The conductivity mass is from the carriers' mean squared speed in those bands, by Boltzmann's weights. Their kT is set to two fifths of the phonons' energy, so that a parabolic band's current would be carried at that energy.", "For the coupling and the range of masses, a band is taken as a parabola in each direction, which understates α and the polaron's mass where it flattens further out. Where it doesn't reach the phonons' energy, the parabola is fitted where it comes nearest to that, and is rough. In the coupling, a split-off band counts by its Boltzmann factor at 300 K, or is left out if it's over 0.04 eV away and flat in some direction. A polaron's mass is the conductivity mass times the factor that Feynman's whole solution gives for the ellipsoid that best fits its band.", "With so narrow a calculated gap, ε∞ and a light band's mass can be far off, and the polarons' values with them."]}, "run_times": {"this_property": ["r²SCAN DFPT Γ-point phonons, permittivity and Born charges with their ground state (3 atoms, 8×8×8 k-mesh, further k-points of its own for the field's response): 15 s on 4 vCPUs (Intel Xeon 6975P-C).", "r²SCAN single point with band energies, 2 runs (3 atoms, 7×7×7 k-mesh): 8 s (bands at 56 k-points) and 8 s (bands at 49 k-points) on 4 vCPUs (AMD EPYC).", "r²SCAN single point with band energies (3 atoms, 7×7×7 k-mesh, bands at 169 k-points): 6 s on 4 vCPUs (Intel Xeon).", "Together these used 2.5 vCPU-minutes."]}}